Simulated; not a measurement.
{"formula": "Tl3Zn2F7", "space_group": "I4/mmm", "property": "band gap", "method": {"name": "HSE06, without phonons or spin–orbit coupling, but for the values that name the coupling", "program": "dft", "known_error": "In our tests on ten halides of Tl or Pb, HSE06 without spin–orbit coupling missed the measured gap by 0.3 eV on average, either way."}, "notes": ["HSE06's band edges were sought on its k-mesh, at points where the ground state's bands lie at or near their edges, and where its own levels pointed to a narrower gap. So a place that symmetry doesn't fix is usually taken from those bands, and is only rough.", "The change that spin–orbit coupling makes to the gap is from HSE06 made self-consistent with it.", "In our tests on five halides of Tl or Pb, HSE06's gap with the coupling was 0.4 to 1.0 eV narrower than the measured one.", "Coordinates of k are in the reciprocal axes of the conventional cell."], "structure": {"cell": {"a": 4.109, "c": 22.208}, "sites": [["Tl", "2a", 0, 0, 0], ["Tl", "4e", 0, 0, 0.186], ["Zn", "4e", 0, 0, 0.4071], ["F", "2b", 0, 0, 0.5], ["F", "4e", 0, 0, 0.3175], ["F", "8g", 0, 0.5, 0.0935]], "relaxed_in": "r²SCAN", "starting_structure": "a calculated one, made by putting other elements into a structure from the Materials Project or the Crystallography Open Database and relaxing it with the learned potential PET-OMat"}, "values": {"band_gap_eV": 4.82, "gap_type": "indirect, but nearly direct", "valence_top_at": "zone-boundary point k = (0.5, 0, 0.5)", "conduction_bottom_at": "near k = (0.46, 0, 0.79)", "least_direct_gap_eV": 4.83, "least_direct_gap_at": "near k = (0.47, 0, 0.83)", "band_gap_with_spin_orbit_eV": 4.63, "least_direct_gap_with_spin_orbit_eV": 4.64}, "ground_state": {"method": "r²SCAN", "program": "dft", "energy_above_hull_meV_per_atom": 0, "band_gap_eV": 4.17, "band_gap_with_spin_orbit_eV": 3.96, "magnetic_order": "none"}, "notes_on_the_results": {"notes": ["At their nearest, the two edges' k-points lie 0.10 Å⁻¹ apart."]}, "run_times": {"this_property": ["HSE06 single point with band energies, 2 runs (12 atoms, 25 k-points): 6 s (bands at 4 k-points) and 9 s (bands at 6 k-points) on 16 vCPUs (AMD EPYC).", "HSE06+SOC single point with band energies (12 atoms, 25 k-points, bands at 4 k-points): 31 s on 16 vCPUs (AMD EPYC).", "Together these used 12 vCPU-minutes."]}}